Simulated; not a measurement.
{"formula": "Ca2VO3", "space_group": "Immm", "property": "magnetocrystalline anisotropy and orbital moments", "method": {"name": "r²SCAN with spin–orbit coupling, in the projected form, by second variation", "program": "dft", "known_error": "On insulators with first-row d³ or high-spin d⁵ ions in our tests, it missed the measured anisotropy by up to 0.35 meV per magnetic atom. On eight of those in the DFT code, second variation missed by up to 0.13 meV, which was half of that crystal's measured value, and gave the wrong sign for one with a tiny anisotropy. r²SCAN has no unique form for spins that can tilt. On 60 random magnets with small cells, in the DFT code but with older PAW data and coarser k-meshes, the spin–orbit part in its multicollinear form, which we trust less, differed from the projected form's by a median of 21%, and had the other sign for 6. In the projected form, second variation came within 10% of self-consistent runs for 56 of the 58 of those that had both."}, "notes": ["Spin–orbit coupling is added to the collinear state by second variation. In r²SCAN the spin moments within atomic spheres are V ±2.21 μB. This calculation leaves out the U, so its moments and gap differ from the ground state's. Without spin–orbit coupling, and on a rough k-mesh, the gap is about 2.3 eV.", "The anisotropy is for 0 K, and includes the dipolar energy. We haven't tested the orbital moments against measurements.", "The remaining notes are on the crystal's structure and ground state.", "In our tests on oxides, the gap in r²SCAN with a U missed measured ones by 0.5 eV on average, and was about as often too wide as too narrow.", "r²SCAN+U can choose the wrong magnetic order, or give one to a crystal that really has none."], "caution": "The crystal's structure or ground state is in some doubt; see the notes after the results.", "values": {"anisotropy_constant_MJ_per_m3": 0.04, "anisotropy_energy_meV_per_magnetic_atom": 0.019, "easy_axis": "c", "hard_axis": "[1 −0.03 0]", "direction_is_clear_of_the_known_error": false, "orbital_moments_μB": {"spins along c": {"V": -0.026}, "spins along [0.07 1 0]": {"V": -0.024}}}, "structure": {"cell": {"a": 3.27, "b": 4.639, "c": 9.769}, "sites": [["Ca", "4i", 0, 0, 0.3341], ["V", "2a", 0, 0, 0], ["O", "2d", 0.5, 0, 0.5], ["O", "4j", 0.5, 0, 0.1542]], "relaxed_in": "r²SCAN+U (U = 1 eV on V)", "starting_structure": "a calculated one from the Alexandria database"}, "ground_state": {"method": "r²SCAN+U", "program": "dft", "energy_above_hull_meV_per_atom": 42, "magnetic_order": "antiferromagnetic"}, "notes_on_the_results": {"notes": ["In the calculated order, spins are opposed in all of the V–V pairs at 3.27 Å and in all at 4.64 Å. The real crystal's pattern can be another.", "The easiest direction comes out as c. Spins along [0.07 1 0] cost 0.0187 meV per magnetic atom more, and along [1 −0.03 0], the hardest, 0.0484. The barrier between the first two is K = 0.040 MJ/m³. K is less than semilocal functionals usually miss by in an insulator, so which direction is easier isn't settled. The order has less symmetry than the crystal, and this is for the domain whose spins are reversed by the shortest step along [1 −1 1] and kept by that along [111].", "In meV per magnetic atom, the energy along [0.07 1 0] less that along c is made of +0.0136 from spin–orbit coupling in second variation and +0.0051 from the dipolar fields between the atoms (without a sample's shape). Half the change in each element's spin–orbit energy is Ca −0.0004, V +0.0149, O −0.0007. That splits what two elements cause together equally between them, and would add up to the first part if second order were exact.", "Orbital moments are means over a site's atoms, projected on orthogonalised (Löwdin) atomic orbitals, in second variation, and positive where parallel to the atom's spin.", "The dipolar part is summed over the spin density of the run without spin–orbit coupling. It leaves out each atom's field on itself, taking an atom to be all the points that lie nearest to it. With touching spheres as the atoms, it would be +0.0050 meV per magnetic atom, in place of +0.0051.", "In its projected form, r²SCAN sees the spin density only along the direction that is being tested, so a tilt of the spins away from that direction has no exchange field.", "The finest k-mesh has 512 points, with a smearing of 0.05 eV. The directions are compared by their free energies at that smearing. The PAW data and the cutoff, of 594 eV, are the defaults of the DFT code.", "The remaining notes are on the crystal's structure and ground state.", "The lowest calculated mixture of competing phases rests on the fitted energy of V, with which that metal's compounds are usually off by 0.1 eV for each of its atoms, and seldom by over 0.3. Alloys and other metal-rich compounds of V are left out in r²SCAN+U, and one of them might lower the mixture."]}, "run_times": {"this_property": ["r²SCAN single point (12 atoms, 4×4×4 k-mesh, spin-polarised): 8 s on 4 vCPUs (Intel Xeon).", "NumPy and SciPy, dipolar sum over the spin density: 5 s on 4 vCPUs (Intel Xeon).", "r²SCAN single point with force-theorem magnetic anisotropy, continued from the converged state (12 atoms, 4×4×4 k-mesh, 8×8×8 k-mesh for the non-self-consistent bands, spin-polarised): 1.9 min on 4 vCPUs (Intel Xeon).", "Together these used 8.7 vCPU-minutes."]}}